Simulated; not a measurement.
{"formula": "BaCa2F7", "space_group": "C2/m", "property": "refractive index and optical absorption", "method": {"name": "r²SCAN by independent particles, moved to HSE06's gap, without excitons, local fields, phonons or spin–orbit coupling", "program": "dft", "known_error": "We have no test on magnets, and in our tests on 54 other crystals with direct gaps over 1.2 eV, it missed the refractive index measured below the gap by 3% on average."}, "notes": ["The onsets share the error of HSE06's gap. We have no test on such magnets, and in our tests on 44 magnetic insulators of 3d metals HSE06 missed the measured gap by 0.7 eV on average.", "Coordinates of k are in the reciprocal axes of the conventional cell.", "The remaining notes are on the crystal's structure and ground state.", "Where the moments lie on non-metals, the gap in r²SCAN can be far narrower than a hybrid functional's.", "r²SCAN can choose the wrong magnetic order, or give one to a crystal that really has none."], "caution": "Some of these results are doubtful; see the notes after them.", "structure": {"cell": {"a": 18.167, "b": 4.026, "c": 3.948, "beta": 99.65}, "sites": [["Ba", "2a", 0, 0, 0], ["Ca", "4i", 0.3252, 0, 0.3082], ["F", "2d", 0, 0.5, 0.5], ["F", "4i", 0.1099, 0, 0.6461], ["F", "4i", 0.2571, 0, 0.7551], ["F", "4i", 0.4046, 0, 0.8411]], "relaxed_in": "r²SCAN", "starting_structure": "a calculated one from the Alexandria database"}, "values": {"refractive_index_at_long_wavelengths": 2.11, "electronic_permittivity": 4.84, "refractive_index_at_589_nm": 0.99, "refractive_index_at_589_nm_by_polarisation": {"at 28° from a": 0.88, "at 37° from c": 1.05, "along b": 1.08}, "birefringence_at_long_wavelengths": 1.324, "birefringence_at_589_nm": 0.202, "abbe_number": null, "onset_of_direct_absorption_at_1_per_μm_eV": 1.48, "onset_above_band_gap_eV": 0.09, "onset_of_direct_absorption_at_10_per_μm_eV": 1.49, "direct_absorption_at_589_nm_per_μm": 22, "efficiency_of_an_ideal_solar_cell_0.5_μm_thick_by_direct_absorption_percent": 29.7}, "ground_state": {"method": "r²SCAN", "program": "dft", "energy_above_hull_meV_per_atom": 52, "magnetic_order": "ferromagnetic"}, "notes_on_the_results": {"notes": ["Every transition is moved up by 1.00 eV, which makes the least direct gap 1.48 eV, as in HSE06. The band gap in HSE06 is 1.38 eV, and without phonons nothing is absorbed between the two.", "The transition across r²SCAN's least direct gap, at the zone-boundary point k = (0.5, 0.5, 0), is weak: its Kane energy 2|p|²/m is 0.11 eV, as a mean over polarisations. No transition at that point up to 3.0 eV higher has a mean Kane energy of 1 eV. But absorption is strong just above that gap, so the transition across the least direct gap doesn't describe the edge.", "The polarisations' onsets lie close together: their spread, from where one reaches 1 per μm to where all do, is 0.01 eV.", "Up to 8 eV, the mean ε₂, smoothed, has a peak of 15 at 1.6 eV.", "Light of 589 nm lies above the direct gap, so the index there is the real part of a complex one, which we haven't tested and which can change fast with the wavelength. The mean index doesn't rise from 656 nm to 486, where it is 1.22 and 1.13, so it has no Abbe number.", "The mean indices, the absorption, its onsets and the efficiency are from n and k averaged over the three principal polarisations, whose permittivities are the eigenvalues of the complex tensor. The electronic permittivity is the mean of those eigenvalues in the static limit, and so needn't be the mean index squared. At 589 nm the three polarisations have indices of 0.90, 1.00 and 1.08, and coefficients 4πk/λ of 56, 6.7 and 3.4 per μm. The principal polarisations aren't all linear here, so their indices differ from those of linear ones, which give the birefringence. Where the polarisations differ much, a real film or powder can be far from their mean, depending on its grains' size and orientation. For the first polarisation, ε₁ is negative, and a flat face would reflect 66% of the light, so the coefficient says how fast light dies away inside the crystal, and not how much of a beam is absorbed. Strong transitions at lower photon energies push at least one polarisation's ε₁ near or below zero there. Local fields and those transitions' lifetimes would move and weaken that resonance, so the values at this wavelength are only rough.", "Sunlight (AM1.5G) offers 33.6 mA/cm² above the band gap of 1.38 eV, of which a film 500 nm thick on a mirror, with no reflection at its front, absorbs 29.8 by direct transitions. With only the radiative loss of a perfect absorber with that gap, a film's efficiency would be 29.7%. That is as uncertain as the absorption near the edge.", "The shift exceeds the gap that it corrects, so the strength of the absorption near the edge is uncertain. Where that absorption is strong, the index is uncertain too, even at long wavelengths. In a magnet one shift for all transitions is crude, and those within an ion's own shell, which colour many such crystals, are missing.", "The remaining notes are on the crystal's structure and ground state.", "The crystal's relaxation began in space group I4/mmm with 10 atoms in the primitive cell, and didn't keep that symmetry."]}, "run_times": {"this_property": ["HSE06 single point with band energies (10 atoms, 54 k-points, bands at 10 k-points, spin-polarised): 31 s on 16 vCPUs (AMD EPYC).", "r²SCAN single point with independent-particle optics, 2 runs (10 atoms, 280 k-points, spin-polarised): 25 s (1 k-point for the optics, 28 empty bands) and 3.0 min (46 empty bands) on 16 vCPUs (AMD EPYC).", "Together these used 63 vCPU-minutes."]}}